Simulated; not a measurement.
{"material": "amorphous Si₆₀Al₂₇B₁₃ oxide", "nominal_atomic_percent": {"Al": 9.64, "B": 4.64, "O": 64.29, "Si": 21.43}, "how_its_cells_were_made": "The learned potential PET-MAD-S 1.6 cooled 6 melts of about 98 atoms (starting temperature 4000 to 4500 K) at 110 to 120 K/ps, with its pressure corrected to DFT's, to 45% of their starting temperature, and then to 300 K in a few ps. VASP, in r²SCAN+rVV10 without spin, then relaxed each glass's atoms and volume at 0 K. Springs kept the hot anions from pairing. So fast a quench leaves more disorder than a real glass has, and the composition may really crystallise or unmix.", "cell": "Number 1 of 5. One cell's values scatter about the glass's.", "atoms_in_the_cell": {"Al": 9, "B": 5, "O": 63, "Si": 21}, "structure": {"method": "A learned potential's quench, last relaxed in r²SCAN+rVV10 by our DFT code.", "cubic_cell_side_angstrom": 10.804, "positions_angstrom": {"Al": [[9.35, 10.56, 2.37], [7.73, 8.67, 1.69], [5.87, 2.93, 5.69], [9.54, 0.36, 6.41], [0.84, 2.01, 10.53], [4.11, 4.75, 4.93], [8.39, 8.53, 4.78], [2.55, 10.26, 0.22], [7.46, 9.74, 7.54]], "B": [[3.98, 8.78, 9.47], [9.11, 2.81, 5.03], [5.55, 1.99, 3.03], [2.83, 4.53, 2.41], [0.96, 2.04, 7.74]], "O": [[3.56, 9.7, 1.43], [8.9, 1.53, 5.33], [1.3, 5.97, 9.77], [8.37, 9.73, 6.03], [5.01, 8.35, 8.8], [4.9, 7.43, 1.67], [7.99, 5.16, 6.79], [1.66, 2.09, 6.55], [10.34, 5.57, 7.87], [0.25, 3.39, 0.49], [3.81, 10.2, 9.52], [5.9, 6.42, 7.41], [4.13, 3.0, 0.24], [9.58, 5.33, 10.34], [0.56, 7.67, 1.35], [2.35, 3.26, 2.14], [8.3, 9.34, 3.23], [7.5, 6.98, 1.65], [9.93, 6.16, 5.39], [5.85, 1.87, 4.35], [3.61, 8.74, 6.15], [8.22, 2.47, 9.18], [10.4, 1.64, 7.67], [9.31, 9.33, 0.93], [0.08, 10.62, 3.1], [6.45, 2.58, 2.21], [5.99, 3.91, 9.43], [4.0, 3.1, 5.78], [4.35, 1.53, 2.48], [7.56, 8.22, 8.34], [3.44, 0.47, 5.26], [3.85, 5.37, 9.95], [10.25, 7.76, 9.71], [6.36, 6.73, 10.16], [5.85, 10.38, 7.52], [8.51, 3.76, 1.31], [6.51, 2.55, 7.2], [1.49, 2.31, 8.93], [3.05, 8.0, 10.1], [8.69, 1.27, 2.16], [4.64, 9.29, 3.73], [3.45, 6.17, 5.49], [7.3, 7.2, 5.19], [8.52, 3.35, 3.9], [9.85, 3.63, 5.9], [6.25, 9.57, 1.5], [2.03, 9.35, 4.2], [1.28, 7.47, 6.21], [3.01, 6.76, 7.93], [5.63, 5.0, 1.04], [3.83, 1.27, 7.7], [8.68, 0.11, 8.13], [10.32, 8.47, 4.55], [2.28, 5.6, 1.72], [3.85, 4.64, 3.27], [0.26, 10.56, 5.84], [5.89, 4.76, 5.35], [10.2, 1.04, 10.25], [5.81, 1.3, 9.44], [2.29, 1.21, 0.59], [0.96, 9.75, 10.67], [10.42, 5.36, 2.05], [1.15, 6.6, 3.72]], "Si": [[6.64, 2.58, 8.8], [6.78, 5.98, 6.11], [0.34, 7.11, 4.99], [10.68, 8.63, 0.22], [10.54, 6.18, 9.38], [3.2, 1.71, 6.28], [9.9, 4.41, 0.84], [2.89, 7.3, 6.43], [8.06, 2.71, 2.44], [4.84, 9.03, 2.09], [9.57, 5.08, 6.53], [6.28, 7.35, 8.69], [4.92, 4.32, 10.57], [3.5, 9.7, 4.81], [6.1, 6.55, 0.97], [0.53, 9.88, 4.43], [3.35, 2.22, 1.41], [0.9, 6.32, 2.15], [4.88, 0.37, 8.5], [9.35, 1.34, 8.96], [2.79, 6.47, 9.48]]}}, "density": {"method": "The volume that VASP's r²SCAN+rVV10 gave after the learned potential's quench.", "known_error": "It was 4% from the measured density (root mean square) in 45 oxide glasses and dense films.", "g_per_cm3": 2.49}, "thermal_conductivity": {"method": "Calculated by the harmonic theory of Allen and Feldman, in r²SCAN+rVV10 without spin, by our plane-wave PAW DFT code. That relaxed the cell's atoms again at its volume, to 0.003 eV/Å, and found its force constants by perturbation theory, at 500 eV and Γ. They were interpolated to 4×4×4 wavevectors, with the long-ranged forces of the Born charges. A mode's diffusivity sums its couplings to the others by the heat flux, and we gave that sum's delta function a Gaussian's standard deviation of 1.6 meV, which is four spacings of the lower half of the modes. The modes have Bose–Einstein statistics, and the structure is frozen at every temperature. Anharmonicity, the long free paths of sound waves, any electrons' heat and a film's interfaces are left out.", "known_error": "It usually reads low, and it failed its check on films. For about 55 bulk oxide glasses at room temperature, it gave a median 0.8 of the measured value, and 0.65 to 1.1 for eight in ten. About a quarter of those were measured as diffusivities, which we multiplied by our own heat capacities. For 19 oxide and nitride films the median was 0.8 too, but that range was 0.5 to 1.6, and it predicted the changes between one laboratory's films no better than assuming none. In–Zn and In–Ga–Zn oxides read 0.45 to 0.75, and no oxide of Hf or Zr could be checked. Other temperatures are nearly unchecked, and the cold values can be much lower still, as Si₃N₄'s was at 100 K.", "at_300_k_w_per_m_k": 0.935, "along_x_y_and_z_at_300_k_w_per_m_k": [0.909, 0.974, 0.92], "by_temperature_w_per_m_k": {"100 K": 0.449, "150 K": 0.636, "200 K": 0.768, "250 K": 0.863, "300 K": 0.935, "400 K": 1.03, "500 K": 1.09, "600 K": 1.13}}, "dielectric_response": {"method": "Perturbation theory in r²SCAN+rVV10 by our DFT code, on a shifted 2×2×2 mesh, with the ions' part from the harmonic modes at Γ. One soft mode can dominate that part in a cell.", "known_error": "These weren't themselves checked against measurements. In 356 oxide cells both constants were a median 2% above those of a method in VASP, whose static constant erred by about 25% against measured oxides. That one was 1.6 to 1.8 times too high for five of nine films with much La or Zr, and only 0.4 to 0.6 of the four highest measured constants, those of Nb₂O₅, SrTa₂O₆, LaLuO₃ and a bismuth borate.", "electronic_dielectric_constant": 2.36, "static_dielectric_constant": 4.73, "mean_born_charges_e": {"Al": 2.71, "B": 2.15, "O": -1.64, "Si": 3.25}}, "notes_on_the_results": {"remarks": ["One melt gave no relaxation. The relaxation stalled."]}, "run_times": ["r²SCAN+rVV10 relaxation, perturbation theory with a field and Allen–Feldman sums in our DFT code (98 atoms): 357 s on 16 vCPUs (AMD EPYC)."]}